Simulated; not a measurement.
{"film": "amorphous La₂O₃", "guest": "Li", "charge": "+1", "method": "Plane-wave PAW DFT in our DFT code, at Γ, in fixed periodic cells with one added atom of the guest. Many starts were proposed by a learned potential, and r²SCAN found every structure here, with a cutoff of 330 eV, coarse grids and a held total spin. Energies are single points at those structures, with a free spin and the program's search for lower electronic states, in r²SCAN, r²SCAN+rVV10 and PBEsol at 570 eV, and in HSE06 and DD-PBE0 at 510 eV. (The cutoffs are smooth, and the program's warnings quote their upper ends, 10% higher.) Another method may prefer another site, spin or path than r²SCAN's. DD-PBE0 is PBE0 with 1/ε∞ of exact exchange, here 0.24. A full shell with a wide gap was tested for a magnetic state only in r²SCAN. There is no spin–orbit coupling, and no thermal or zero-point term. A cell's highest filled and lowest empty Kohn–Sham levels are given where they lie at the guest, shifted for its images, which can put them outside the gap.", "cells": "The film is modelled by 6 periodic cells, with no surface, which were chosen from 9 for a low energy and a wide gap. First the learned potential PET-MAD-S 1.6 quenched them from the melt at a median rate of about 400 K/ps, with springs to keep hot anions from pairing. r²SCAN, in an earlier build of our DFT code, then aged each by keeping whichever of over 100 local disturbances lowered it, and r²SCAN+rVV10 relaxed it to zero stress. This record uses 2 of them. Cell 2 is left out, as its film partly crystallised during the searches.", "check_against_measurements": "This film and charge haven't been checked. In the method's main check, which it missed, singly charged ions' barriers in SiO₂ and As₂Se₃ were about a quarter too low. Six looser comparisons were from 56% too low to 31% too high, and four disputed or doubtful measurements were missed by factors of 2 to 9.", "known_errors": "Cells' barriers scatter by a median 21% of their mean. A missed chain leaves a barrier too high, and a missed site too low. Searched twice as hard from another seed, 11 barriers under 2.8 eV moved by a mean of 7% (37% at worst). Higher ones are usually too high: 11 moved by a mean of 12% (39% at worst), mostly downwards. The RPA, at r²SCAN's structures, differed from 113 full shells' barriers by a mean of 4%, and VASP's r²SCAN from 14 barriers by 1%. In cells four times as large, 9 barriers at charge +1 moved by a mean of 1.4%, and 3 other saddles weren't found again. Real films have rarer and deeper traps, and other defects, than a few small cells do.", "film_alone": {"atoms_in_a_cell": {"La": 42, "O": 63}, "density_g_per_cm3": 6.2, "r²SCAN_permittivity_at_Γ_as_a_median_of_three_cells": {"static": 26.45, "optical": 4.24}, "gap_at_Γ_eV": {"r²SCAN": 3.77, "r²SCAN+rVV10": 3.68, "PBEsol": 3.3, "HSE06": 4.79, "DD-PBE0": 5.44}}, "definitions": "A cell's barrier is the highest top on the lowest chain of hops found that takes the guest from its lowest site to a site at least 10 Å away, and counts from the lowest site. The search, in r²SCAN, pulled the guest from the low sites in many directions, ran elastic bands between some of them, converged the saddles that mattered, and relaxed to both sides of each. The other methods were run only at the first site and r²SCAN's one or two highest tops, so they can miss their own highest. It's that atom's own barrier, with no field and no other defect. The charge is the whole cell's, and the barrier has no correction for its images. The film's strain energy is that of its atoms as they stand, with the guest taken away, over the untouched film. Its lasting change compares the last site with the first, each emptied and relaxed. Two of the film's atoms count as bonded up to 0.33 Å over their covalent radii's sum, unless both are Si, Ge, B or P and they share two or more N, O or C neighbours. A bond is listed as broken or made only if their distance also changes by over 0.5 Å, and a metal's contacts with metals, Si or Ge aren't listed.", "this_charge's_mean_energy_over_the_stablest_at_mid-gap_eV": {"r²SCAN": 0.0, "HSE06": 0.0}, "mean_barrier_eV": {"r²SCAN": 1.87, "r²SCAN+rVV10": 1.86, "PBEsol": 1.8, "HSE06": 1.93, "DD-PBE0": 1.93}, "methods_spread_percent_of_r²SCAN's": 7, "methods_agree_on_the_cells'_order": true, "rates": {"about": "log₁₀ of the rate a second of such a move, from each method's mean barrier, with an assumed prefactor of 10¹³ a second, no field, and the film and the charge unchanged. An error of 0.2 eV is 1.5 powers of ten at 400 °C.", "100 °C": {"r²SCAN": -12.3, "r²SCAN+rVV10": -12.1, "PBEsol": -11.3, "HSE06": -13.1, "DD-PBE0": -13.1, "r²SCAN's_slowest_and_fastest_cells": [-14.0, -10.5]}, "400 °C": {"r²SCAN": -1.0, "r²SCAN+rVV10": -0.9, "PBEsol": -0.5, "HSE06": -1.4, "DD-PBE0": -1.4, "r²SCAN's_slowest_and_fastest_cells": [-2.0, 0.0]}}, "by_cell": {"cell 1": {"search": "128 pulls and 4 bands met 82 sites and 27 converged saddles, in 11,024 force calls, of which the last 4,022 gained little or nothing.", "barrier_eV": {"r²SCAN": 2.0, "r²SCAN+rVV10": 1.98, "PBEsol": 1.88, "HSE06": 2.05, "DD-PBE0": 2.05, "RPA on r²SCAN's orbitals, at Γ only, with a screening cutoff of 400 eV": 2.06}, "r²SCAN": {"lowest_site": {"film's_bonds_changed": {"broken": {"La–O": 2}, "made": {"La–O": 1}}, "neighbours_Å": "O 1.81, O 1.87, O 1.99", "guest's_Bader_charge_e": 0.88, "cell's_moment_μB": 0, "film's_strain_energy_eV": 1.07, "atoms_within_3.6_Å_of_the_guest_xyz": "O 1.22 -1.08 0.81; O -1.76 0.32 0.53; O 0.81 1.30 -1.27; La -1.36 2.72 -0.43; La 2.84 -0.79 -0.97; La -0.28 0.38 -3.18; O 1.24 -1.41 -2.62; O -1.75 -1.43 -2.45; La 2.09 0.35 2.62"}, "highest_top": {"distance_from_the_lowest_site_Å": 2.6, "film's_bonds_changed_since_then": {"broken": {"La–O": 2}, "made": {"La–O": 3}}, "neighbours_Å": "O 1.80, O 1.86, La 2.62, La 2.76", "guest's_Bader_charge_e": 0.88, "cell's_moment_μB": 0, "film's_strain_energy_eV": 1.55, "atoms_within_3.6_Å_of_the_guest_xyz": "O -0.67 1.57 -0.56; O 1.68 -0.64 -0.47; O 0.30 0.45 2.50; La 0.75 -1.76 1.79; La 1.27 1.29 -2.08; O -0.10 -2.98 -0.06; La -0.86 2.38 1.70; O 0.09 -0.35 -3.18; La -2.88 0.91 -1.42; La 1.31 -2.44 -1.92; O -3.29 -1.38 -0.46"}, "hops": [{"top_eV": 2.0, "neighbours_at_the_top_Å": "O 1.80, O 1.86, La 2.62, La 2.76", "next_site_eV": 1.17, "neighbours_there_Å": "O 1.86, O 2.03, O 2.08, O 2.29, La 2.67", "guest_moves_Å": 5.0, "film's_largest_move_Å": 1.1, "lesser_sites_passed": 2}, {"top_eV": 1.6, "top_is": "the highest point of a pull or a band, as no saddle converged", "neighbours_at_the_top_Å": "O 1.85, O 2.03, O 2.46, La 2.63", "next_site_eV": 1.27, "neighbours_there_Å": "O 1.94, O 2.07, O 2.16, O 2.32", "guest_moves_Å": 1.0, "film's_largest_move_Å": 1.1, "lesser_sites_passed": 1}, {"top_eV": 1.91, "neighbours_at_the_top_Å": "O 1.77, O 1.78, O 2.08, La 2.56, La 2.64", "next_site_eV": 1.07, "neighbours_there_Å": "O 1.75, O 1.80, O 1.88, La 2.65", "guest_moves_Å": 3.9, "film's_largest_move_Å": 1.3, "lesser_sites_passed": 4}, {"top_eV": 1.89, "neighbours_at_the_top_Å": "O 1.98, O 2.05, O 2.12, La 2.53, La 2.74", "next_site_eV": 0.39, "neighbours_there_Å": "O 1.85, O 1.87, O 1.94, O 1.98, La 2.69", "guest_moves_Å": 3.6, "film's_largest_move_Å": 0.5}], "film's_bonds_changed_at_the_end": {"broken": {"La–O": 2}, "made": {"La–O": 2}}, "lasting_change_in_the_film_eV": 0.0}}, "cell 3": {"search": "120 pulls and 12 bands met 74 sites and 21 converged saddles, in 8,991 force calls, of which the last 4,171 gained little or nothing.", "barrier_eV": {"r²SCAN": 1.74, "r²SCAN+rVV10": 1.74, "PBEsol": 1.73, "HSE06": 1.8, "DD-PBE0": 1.8}, "r²SCAN": {"lowest_site": {"film's_bonds_changed": {"broken": {"La–O": 1}, "made": {"La–O": 1}}, "neighbours_Å": "O 1.88, O 1.97, O 2.04, O 2.15, La 2.83", "guest's_Bader_charge_e": 0.88, "cell's_moment_μB": 0, "film's_strain_energy_eV": 1.27, "atoms_within_3.6_Å_of_the_guest_xyz": "O 0.79 1.23 -1.18; O -0.20 -1.95 -0.13; O 1.45 -0.19 1.43; O -1.63 1.03 0.96; La -1.72 -1.39 1.75; La -0.95 2.76 -0.57; La 2.16 -2.05 -0.07; La 2.81 1.55 0.23; La 0.36 1.56 2.87; La 1.68 0.14 -3.06"}, "highest_top": {"distance_from_the_lowest_site_Å": 4.1, "film's_bonds_changed_since_then": {"broken": {"La–O": 2}, "made": {"La–O": 2}}, "neighbours_Å": "O 1.82, O 1.83, O 2.09, O 2.53, La 2.62, La 2.88", "guest's_Bader_charge_e": 0.87, "cell's_moment_μB": 0, "film's_strain_energy_eV": 2.35, "atoms_within_3.6_Å_of_the_guest_xyz": "O 0.63 -1.62 -0.56; O 0.34 1.78 0.19; O -2.08 -0.17 0.16; O -0.24 -0.37 2.49; La -1.24 -2.01 1.14; La 0.30 1.57 -2.40; La -1.86 1.68 1.51; La 1.31 1.42 2.54"}, "hops": [{"top_eV": 1.27, "neighbours_at_the_top_Å": "O 1.80, O 1.87, O 1.96, La 2.65, La 2.65, La 2.72", "next_site_eV": 0.64, "neighbours_there_Å": "O 1.96, O 2.04, O 2.05, O 2.42", "guest_moves_Å": 7.0, "film's_largest_move_Å": 1.1, "lesser_sites_passed": 3}, {"top_eV": 1.14, "neighbours_at_the_top_Å": "O 1.93, O 1.97, O 2.08, O 2.43, La 2.72, La 2.74, La 2.83", "next_site_eV": 0.34, "neighbours_there_Å": "O 1.93, O 1.94, O 2.02, O 2.15, La 2.79", "guest_moves_Å": 3.9, "film's_largest_move_Å": 1.0, "lesser_sites_passed": 1}, {"top_eV": 1.45, "neighbours_at_the_top_Å": "O 1.85, O 1.95, O 2.10, La 2.85", "next_site_eV": 1.09, "neighbours_there_Å": "O 1.94, O 2.00, O 2.08, O 2.18, La 2.75", "guest_moves_Å": 4.5, "film's_largest_move_Å": 2.2, "lesser_sites_passed": 3}, {"top_eV": 1.74, "neighbours_at_the_top_Å": "O 1.82, O 1.83, O 2.09, O 2.53, La 2.62, La 2.88", "next_site_eV": 1.0, "neighbours_there_Å": "O 1.82, O 1.86, O 1.91, La 2.76, La 2.77", "guest_moves_Å": 3.2, "film's_largest_move_Å": 2.1, "lesser_sites_passed": 1}, {"top_eV": 1.42, "neighbours_at_the_top_Å": "O 1.83, O 1.84", "next_site_eV": 0.94, "neighbours_there_Å": "O 1.93, O 2.01, O 2.17, O 2.30", "guest_moves_Å": 2.4, "film's_largest_move_Å": 1.6}, {"top_eV": 1.54, "neighbours_at_the_top_Å": "O 1.83, O 1.91, La 2.82", "next_site_eV": 1.26, "neighbours_there_Å": "O 1.87, O 1.93, O 1.96, O 2.20, La 2.66", "guest_moves_Å": 4.6, "film's_largest_move_Å": 1.7, "lesser_sites_passed": 3}], "film's_bonds_changed_at_the_end": {"broken": {"La–O": 6}, "made": {"La–O": 3}}, "lasting_change_in_the_film_eV": 0.0}}}, "run_times": ["further relaxations at one charge, in r²SCAN at the searches' cutoff, in our DFT code, 2 runs (106 atoms): 2,344 to 3,130 s each on 8 vCPUs (AMD EPYC).", "a stretch of the search for hops, in r²SCAN at the searches' cutoff, in our DFT code, 8 runs (106 atoms): 7,252 to 8,581 s each on 8 vCPUs (AMD EPYC).", "a stretch of the search for hops, in r²SCAN at the searches' cutoff, in our DFT code, 5 runs (106 atoms): 3,796 to 11,356 s each on 16 vCPUs (Intel Xeon).", "bands that could complete a lower chain, in r²SCAN at the searches' cutoff, in our DFT code, 2 runs (106 atoms): 18 to 58 s each on one H100.", "single points in r²SCAN, with the search for lower states, in our DFT code, 6 runs (105 to 106 atoms): 188 to 943 s each on 8 vCPUs (AMD EPYC, Intel Xeon).", "single points in r²SCAN, then r²SCAN+rVV10, then PBEsol, with the search for lower states, in our DFT code, 6 runs (106 atoms): 96 to 371 s each on 8 vCPUs (AMD EPYC, Intel Xeon).", "single points in HSE06, then DD-PBE0, with the search for lower states, in our DFT code, 3 runs (106 atoms): 16 s each on one H100.", "relaxations of the film with the guest taken out, in r²SCAN at the searches' cutoff, in our DFT code, 2 runs (105 atoms): 2,037 to 2,979 s each on 4 vCPUs (Intel Xeon).", "single point with r²SCAN, then the RPA, in our DFT code, 3 runs (106 atoms): 67 to 69 s each on one H100.", "single points in HSE06, then DD-PBE0, with the search for lower states, in our DFT code, 3 runs (106 atoms): 283 to 374 s each on 16 vCPUs (AMD EPYC, AMD EPYC 9755)."]}